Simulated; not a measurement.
{"formula": "Ag3MnF8", "space_group": "R-3", "property": "magnetic moments under pressure", "method": {"name": "r²SCAN+U (U = 1.7 eV on Mn), from cells of slightly less and more volume with the shape and atoms relaxed, at 0 K", "program": "dft", "known_error": "In our tests of r²SCAN on three strongly magnetic metals, the net moment's fall with pressure was within 12% of the measured one in two of them, but three times too small in YFe₂, and in 29 crystals whose d ln m/d ln V was 1 or more, another meta-GGA found no magnetic order in half, and typically differed by a factor of two in the rest."}, "notes": ["The remaining notes are on the crystal's structure and ground state.", "r²SCAN+U can choose the wrong magnetic order, or give one to a crystal that really has none."], "caution": "The crystal's structure or ground state is in some doubt; see the notes after the results.", "structure": {"cell": {"a": 7.428, "c": 10.141}, "sites": [["Ag", "9d", 0.5, 0, 0.5], ["Mn", "3b", 0, 0, 0.5], ["F", "6c", 0, 0, 0.1454], ["F", "18f", 0.0985, 0.5417, 0.2677]], "relaxed_in": "r²SCAN+U (U = 1.7 eV on Mn)", "starting_structure": "a guess, made by putting other elements into another crystal's structure, and relaxing or resizing it with learned potentials"}, "values": {"log_moment_slope_with_log_volume": -0.23, "hydrostatic_bulk_modulus_GPa": 65.0}, "ground_state": {"method": "r²SCAN+U", "program": "dft", "energy_above_hull_meV_per_atom": 0, "magnetic_order": "ferromagnetic", "kind_of_order_is_decided_in_this_method": false}, "notes_on_the_results": {"notes": ["With 2% less and more volume (steps of 0.02 in ln V), and the shape and atoms relaxed, in the same magnetic order, the pressure changes by +1.39 and −1.21 GPa, which is a bulk modulus of 65.0 GPa. Each 1% of volume changes a by 0.24% and c by 0.52%.", "The integral of the spin density's size, which is 0.36 μB per atom, changes by +0.52% when squeezed and by −0.40% when stretched, so d ln m/d ln V is −0.23. The net moment doesn't change.", "The remaining notes are on the crystal's structure and ground state.", "The crystal's relaxation began in space group P-1 with 12 atoms in the primitive cell, and ended within 0.03 Å of the higher symmetry of space group R-3.", "Learned potentials relaxed some other structures of this formula and put them higher, and DFT didn't calculate them, so one may still be lower.", "The magnetic order is undecided, since the lowest states are too close to rank with confidence.", "The ground state's Fermi level lies about 0.3 eV below a gap of about 0.9 eV, with 1 hole between them for every 12 atoms.", "The crystal comes out as a metal with its U, which suits insulators: a U favours moments, and an order of charges or orbitals that would open a gap can be missed."]}, "run_times": {"this_property": ["r²SCAN+U relaxation in a fixed cell, 5 runs (12 atoms, 648 k-points, spin-polarised): from 28 s (2 steps) to 99 s (8 steps) on 16 vCPUs (AMD EPYC), summing to 4.5 min."]}}